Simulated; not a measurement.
{"formula": "HfZrCTe", "space_group": "P-6m2", "property": "orbital make-up of the electronic states", "method": {"name": "r²SCAN, with Löwdin's projections of the states", "program": "our DFT code", "known_error": "In our tests on 61 crystals, our DFT code and VASP agreed within 0.05 eV on a centre and 1 point on a share nine times in ten, but another choice of orbitals often changes a share by 10 to 60% of itself, and typically moves a centre by 0.1 eV, or by 0.3 for an early metal's d and 0.7 for a metal's p."}, "notes": ["Our DFT code projects the states on free atoms' orbitals, made orthogonal by Löwdin's method, and our own script averages over energy, so counts and shares are approximate.", "A shell's centre is the mean energy of the middle 80% of its filled states, over all its element's atoms, and its marks are the means around their 10% and 90% points. Its count includes its share of the bonds, so a formally empty shell has one too.", "Energies are from the Fermi level, and states are counted down to −17 eV. A shell may have gaps between its marks, so its centre is a mean and needn't be a level. Weight in a distant band can pull a mark far out, and the centre too.", "Densities of states are of both spins, and are converged to about 5%, except beside narrow peaks and in dips. Those at the Fermi level are averaged over about 0.1 eV, so beside a steep edge they take in its tail.", "The rest of the states lies in shells that aren't named, such as most elements' outer s, or in no orbital, as between the atoms. Most metals' empty p shells aren't projected on, so their neighbours' counts and shares take in part of that weight.", "These states are calculated without spin–orbit coupling, which would split Hf 5d and Te 5p."], "values": {"filled_shells": {"Hf 5d": {"electrons_per_atom": 3.0, "centre_eV": null, "lower_mark_eV": null, "upper_mark_eV": -0.8}, "Zr 4d": {"electrons_per_atom": 3.0, "centre_eV": null, "lower_mark_eV": null, "upper_mark_eV": -0.7}, "C 2p": {"electrons_per_atom": 3.3, "centre_eV": -3.63, "lower_mark_eV": -5.2, "upper_mark_eV": -2.7}, "Te 5s": {"electrons_per_atom": 1.6, "centre_eV": -12.65, "lower_mark_eV": -13.8, "upper_mark_eV": -9.7}, "Te 5p": {"electrons_per_atom": 4.4, "centre_eV": -4.31, "lower_mark_eV": -6.4, "upper_mark_eV": -1.7}}, "states_at_the_fermi_level_per_eV_per_atom": 0.19, "mean_states_per_eV_per_atom_in_ranges_from_the_fermi_level": {"−1.5 to 0 eV": 0.34, "−0.3 to 0 eV": 0.18, "0 to 0.3 eV": 0.24, "0 to 1.5 eV": 0.39}, "shares_at_the_fermi_level_percent": {"Zr 4d": 46, "Hf 5d": 39, "Te 5p": 6, "C 2p": 5, "Te 5s": 1, "the rest": 4}, "states_at_the_fermi_level_per_eV_per_atom_of_its_element": {"Hf 5d": 0.3, "Zr 4d": 0.36, "C 2p": 0.039, "Te 5s": 0.006, "Te 5p": 0.044}}, "structure": {"cell": {"a": 3.541, "c": 13.187}, "sites": [["Hf", "2g", 0, 0, 0.3388], ["Zr", "2h", "1/3", "2/3", 0.1628], ["C", "2i", "2/3", "1/3", 0.2552], ["Te", "1a", 0, 0, 0], ["Te", "1d", "1/3", "2/3", 0.5]], "relaxed_in": "r²SCAN", "starting_structure": "a calculated one from the Open Quantum Materials Database"}, "ground_state": {"method": "r²SCAN", "program": "our DFT code", "energy_above_hull_meV_per_atom": 65, "magnetic_order": "none"}, "notes_on_the_results": {"notes": ["Part of Hf 5d lies far down, among the s bands, which pull its lower mark down to −9.6 eV, and can pull its centre too, which comes out at −3.64 eV, so neither is given as a value.", "Part of Zr 4d lies far down, among the s bands, which pull its lower mark down to −8.4 eV, and can pull its centre too, which comes out at −3.14 eV, so neither is given as a value.", "Within 1.5 eV of the Fermi level the density of states, per eV and atom and averaged over about 0.1 eV, is highest (0.55) at −1.00 eV. It stays above half of that from −1.83 to −0.63 eV, which reaches beyond those 1.5 eV. Within 1.5 eV of the Fermi level it is lowest (0.17) at −0.25 eV."]}, "run_times": {"this_property": ["Our DFT code, r²SCAN single point with density of states (8 atoms, 432 k-points, 2,205-point k-mesh for the density of states): 2.4 min on 4 vCPUs (Intel Xeon)."]}}